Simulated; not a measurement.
{"title": "SiH₃CH₃(g) → SiH₂CH₃* + H*, at the two atoms of one dimer (bare Si and bare Si) on otherwise Cl-covered Si(001)-2×1", "sort": "dissociative adsorption", "process": "epitaxy on Si from the vapour, or its doping, pretreatment or contamination", "equation": "SiH₃CH₃(g) → SiH₂CH₃* + H*", "surface": "Cl-covered Si(001)-2×1: rows of dimers, eight to a cell. Each dangling bond bears Cl, except at the reacting site. The site is the two atoms of one dimer (Si and Si), which are bare. What it costs to uncover a site isn't counted. In the equation, * marks a group on the surface.", "molecules": ["methylsilane"], "series": [{"series": "dissociative adsorption, as the cover of the other sites changes (reaction: SiH₃CH₃(g) → SiH₂CH₃* + H*; crystal: Si; face: (001)-2×1; at the two atoms of one dimer (bare Si and bare Si))", "what_changes": "the cover of the other sites", "here": "Cl"}, {"series": "dissociative adsorption, as the reaction changes (crystal: Si; face: (001)-2×1; cover of the other sites: Cl; at the two atoms of one dimer (bare Si and bare Si))", "what_changes": "the reaction", "here": "SiH₃CH₃(g) → SiH₂CH₃* + H*"}, {"series": "dissociative adsorption, as the crystal changes (reaction: SiH₃CH₃(g) → SiH₂CH₃* + H*; face: (001)-2×1; cover of the other sites: Cl; site: the two atoms of one dimer)", "what_changes": "the crystal", "here": "Si, at the two atoms of one dimer (bare Si and bare Si)"}], "method": {"slab": "The slab has 7 atomic layers, and was built at the bulk's r²SCAN+rVV10 lattice constants. Its lowest two layers are held, as is the underside's ending of H. The top's reconstruction and cover were chosen, and weren't tested against others. For this record DFT relaxed all but the 64 held atoms of the slab's 158 (Si₁₁₂H₃₂Cl₁₄), in a periodic cell of 15.37 by 15.37 Å at 90° (2.36 nm²) that is 27.5 Å high.", "dft": "Plane-wave PAW DFT in our DFT code, with a cutoff of 510 eV (around which the plane waves fade out), the single k-point (0.25, 0.25), Gaussian smearing of 0.02 eV and a dipole correction. Each gas is one molecule in a box, at the same cutoff. Structures were converged on r²SCAN+rVV10's own forces, to 0.03 eV/Å unless a doubt says otherwise, by our optimiser, in which a learned potential only chooses the next point. Each energy is then a single point with a search for lower electronic states, magnetic ones included. The values in HSE06-D3(BJ), rev-vdW-DF2 and RPBE are such single points on r²SCAN+rVV10's structures, and not those methods' own minima or saddles. RPBE has no dispersion term, so can put a state that dispersion binds, as it does a large adsorbed molecule, far too high.", "search": "Paths were searched with the potential PET-MAD (PET-MAD-S 1.6, learned from r²SCAN without spin), with D3(BJ) added. From 2 choices of reacting atoms it relaxed 111 poses with the bonds half made, tried to climb from 21 of them to saddles, and drove the bonds from 10 other starts, and found 10 paths, repeats included. 3 of the lowest paths were then tried in DFT. The record gives one that runs downhill from the gas if there is one, and otherwise the lowest, preferring those without side reactions. Each saddle has a negative curvature in DFT, and was followed down on both sides. A lower path, or another reaction altogether, may exist. Any barrier between the gas and the path's start wasn't searched for in DFT.", "clusters": "A value “on a cluster” is the slab's in HSE06-D3(BJ), plus the named method's less HSE06-D3(BJ)'s on CH18Si10, which is cut from each structure around the reacting atoms, with H on its 12 cut bonds. A gas is its own cluster. Those runs are our DFT code's, all-electron and scalar-relativistic, with the functionals in x2c-TZVPPall with added diffuse functions, and with no counterpoise correction. CCSD(T) is on restricted Hartree–Fock orbitals, with a frozen core and frozen natural orbitals, in x2c-TZVPPall, and MP2 adds the step to x2c-QZVPPall with diffuse functions, without extrapolating. Whatever the cluster leaves out, such as most of a molecule's binding by dispersion, stays the hybrid's. As a test of the cut, the change from r²SCAN+rVV10 to HSE06-D3(BJ) in the barrier differs by 0.01 eV between cluster and slab, or 3% of that value.", "zero_point_terms": "They are harmonic, from the vibrations of 14 atoms at and around the reacting bonds, with all the others held. Each is for r²SCAN+rVV10's own states, and needn't suit a method whose value is between others.", "warnings": "The optimiser's points go through the program's interface for dynamics, which can warn of a trajectory's energy whenever the search jumps to an unrelated structure. A real change of electronic state at a given structure shows against its single point, and is then listed as a doubt."}, "known_errors": ["This sort of step missed our check against measurements. Against 3 measured activation energies of hydrides' and HCl's sticking on Si(001) and Ge(001), with zero-point terms added and the lowest of our mechanisms for each, r²SCAN+rVV10 was off by 0.33 eV on average (98% of their mean size), and too low in each. On the same structures the error was 0.26 eV (77%) in HSE06-D3(BJ), 0.21 eV (62%) in rev-vdW-DF2, 0.19 eV (57%) in RPBE. An apparent activation energy of sticking is only a rough measure of the saddle's energy from the gas.", "In 94 random steps of this kind, a second search with two to four times the tries found a path more than 0.1 eV lower, or one with no barrier, in 6, where barriers averaged 1.0 eV. Six slower ones hadn't ended, and neither search can find a mechanism that wasn't among its routes.", "On our structures, mostly of non-metals, VASP's single points repeated 133 of r²SCAN+rVV10's barriers to 0.008 eV on average (1% of their mean size), and 159 reaction energies to 0.012 eV (1%). A finer k-mesh moved such values by under 0.01 eV on average (under 1%), and by 0.17 eV at most.", "Energies are electronic ones, extrapolated to no smearing, with no zero-point, thermal or entropy terms and no spin–orbit coupling. They hold for this slab and coverage, and the slab's size wasn't varied for this case."], "reacting_bonds": {"site_and_mechanism": "SiH₂CH₃ goes to a surface Si atom and H to the other", "bonds_to_form": ["Si159–Si11", "H164–Si12"], "bonds_to_break": ["Si159–H164"]}, "outcome": "One saddle was found on the path.", "values": [{"quantity": "barrier", "definition": "The energy of the saddle less that of the path's start.", "eV": {"r²SCAN+rVV10": 0.3, "CCSD(T) on a cluster": 0.4, "HSE06-D3(BJ)": 0.31, "rev-vdW-DF2": 0.34, "RPBE": 0.31, "ωB97M-V on a cluster": 0.42}, "agreement": "The slab's 3 methods with dispersion span 0.04 eV, or 13% of r²SCAN+rVV10's value.", "zero_point_term_to_add_eV": {"r²SCAN+rVV10": -0.04}}, {"quantity": "saddle's energy from the gas", "definition": "The energy of the saddle less that of the reactants apart. It's negative where the saddle lies below the gas's level.", "eV": {"r²SCAN+rVV10": -0.48, "CCSD(T) on a cluster": -0.34, "HSE06-D3(BJ)": -0.6, "rev-vdW-DF2": -0.39, "RPBE": 0.18, "ωB97M-V on a cluster": -0.43}, "agreement": "The slab's 3 methods with dispersion agree on the sign, and span 0.21 eV, or 44% of r²SCAN+rVV10's value. RPBE, without dispersion, has the opposite sign to r²SCAN+rVV10.", "zero_point_term_to_add_eV": {"r²SCAN+rVV10": 0.01}}, {"quantity": "reverse barrier", "definition": "The energy of the saddle less that of the path's end.", "eV": {"r²SCAN+rVV10": 2.03, "CCSD(T) on a cluster": 2.17, "HSE06-D3(BJ)": 2.02, "rev-vdW-DF2": 1.9, "RPBE": 1.85, "ωB97M-V on a cluster": 2.12}, "agreement": "The slab's 3 methods with dispersion span 0.13 eV, or 6% of r²SCAN+rVV10's value.", "zero_point_term_to_add_eV": {"r²SCAN+rVV10": -0.05}}, {"quantity": "adsorption energy", "definition": "The energy of the path's start less that of the reactants apart. It's negative where the gas binds, before it reacts. Only places near the reacting sites were searched.", "eV": {"r²SCAN+rVV10": -0.77, "CCSD(T) on a cluster": -0.75, "HSE06-D3(BJ)": -0.91, "rev-vdW-DF2": -0.74, "RPBE": -0.13, "ωB97M-V on a cluster": -0.85}, "agreement": "The slab's 3 methods with dispersion agree on the sign, and span 0.17 eV, or 22% of r²SCAN+rVV10's value. RPBE, without dispersion, has the same sign as r²SCAN+rVV10.", "zero_point_term_to_add_eV": {"r²SCAN+rVV10": 0.04}}, {"quantity": "reaction energy", "definition": "The energy of the path's end less that of the reactants apart. It's negative where the step releases energy. The product is the minimum in which this path ends, and may not be the lowest.", "eV": {"r²SCAN+rVV10": -2.51, "CCSD(T) on a cluster": -2.51, "HSE06-D3(BJ)": -2.61, "rev-vdW-DF2": -2.29, "RPBE": -1.67, "ωB97M-V on a cluster": -2.55}, "agreement": "The slab's 3 methods with dispersion agree on the sign, and span 0.32 eV, or 13% of r²SCAN+rVV10's value. RPBE, without dispersion, has the same sign as r²SCAN+rVV10.", "zero_point_term_to_add_eV": {"r²SCAN+rVV10": 0.06}}], "rate_constants": {"about": "log₁₀ of rates in s⁻¹ over one saddle at one site, by harmonic transition-state theory. Each takes its method's energies, and r²SCAN+rVV10's quantum vibrations of the atoms that the zero-point terms cover, with those under 50 cm⁻¹ raised to that. The spread is that of the methods with dispersion. It isn't the whole error, since tunnelling, other paths, anharmonic motion and the other atoms' entropy are left out. None is given where a barrier is too low for the theory, or from a molecule that the method binds by under 3kT. They haven't been checked against measurements, and aren't rates of growth or etching.", "tables": [{"of": "From the gas over the saddle. It's for a free site and an ideal gas at 1 Torr, and holds while adsorbed molecules mostly desorb again. None is given where they would mostly fill the site.", "rates": [{"celsius": 400, "log10_per_second": {"r²SCAN+rVV10": 4.8, "CCSD(T) on a cluster": 3.8, "HSE06-D3(BJ)": null, "rev-vdW-DF2": 4.1, "RPBE": -0.2, "ωB97M-V on a cluster": 4.4}}, {"celsius": 600, "log10_per_second": {"r²SCAN+rVV10": 4.1, "CCSD(T) on a cluster": 3.3, "HSE06-D3(BJ)": null, "rev-vdW-DF2": 3.6, "RPBE": 0.3, "ωB97M-V on a cluster": 3.8}}, {"celsius": 800, "log10_per_second": {"r²SCAN+rVV10": 3.8, "CCSD(T) on a cluster": 3.1, "HSE06-D3(BJ)": 4.3, "rev-vdW-DF2": 3.4, "RPBE": 0.7, "ωB97M-V on a cluster": 3.5}, "spread_in_decades": 1.2}, {"celsius": 1000, "log10_per_second": {"r²SCAN+rVV10": 3.5, "CCSD(T) on a cluster": 3.0, "HSE06-D3(BJ)": 4.0, "rev-vdW-DF2": 3.2, "RPBE": 0.9, "ωB97M-V on a cluster": 3.3}, "spread_in_decades": 1.0}]}, {"of": "From the path's start over the saddle. The molecule can desorb instead, so this doesn't rank gases by how readily they react.", "rates": [{"celsius": 400, "log10_per_second": {"r²SCAN+rVV10": 10.5, "CCSD(T) on a cluster": 9.7, "HSE06-D3(BJ)": 10.4, "rev-vdW-DF2": 10.2, "RPBE": null, "ωB97M-V on a cluster": 9.5}, "spread_in_decades": 1.0}, {"celsius": 600, "log10_per_second": {"r²SCAN+rVV10": 11.0, "CCSD(T) on a cluster": 10.3, "HSE06-D3(BJ)": 10.9, "rev-vdW-DF2": 10.7, "RPBE": null, "ωB97M-V on a cluster": 10.2}, "spread_in_decades": 0.8}, {"celsius": 800, "log10_per_second": {"r²SCAN+rVV10": 11.3, "CCSD(T) on a cluster": 10.8, "HSE06-D3(BJ)": 11.2, "rev-vdW-DF2": 11.1, "RPBE": null, "ωB97M-V on a cluster": 10.7}, "spread_in_decades": 0.6}, {"celsius": 1000, "log10_per_second": {"r²SCAN+rVV10": 11.5, "CCSD(T) on a cluster": 11.1, "HSE06-D3(BJ)": 11.4, "rev-vdW-DF2": 11.3, "RPBE": null, "ωB97M-V on a cluster": 11.0}, "spread_in_decades": 0.5}]}, {"of": "Backwards from the path's end over the saddle.", "rates": [{"celsius": 400, "log10_per_second": {"r²SCAN+rVV10": -1.9, "CCSD(T) on a cluster": -3.0, "HSE06-D3(BJ)": -1.8, "rev-vdW-DF2": -0.9, "RPBE": -0.6, "ωB97M-V on a cluster": -2.6}, "spread_in_decades": 2.1}, {"celsius": 600, "log10_per_second": {"r²SCAN+rVV10": 1.5, "CCSD(T) on a cluster": 0.7, "HSE06-D3(BJ)": 1.6, "rev-vdW-DF2": 2.3, "RPBE": 2.6, "ωB97M-V on a cluster": 1.0}, "spread_in_decades": 1.6}, {"celsius": 800, "log10_per_second": {"r²SCAN+rVV10": 3.7, "CCSD(T) on a cluster": 3.0, "HSE06-D3(BJ)": 3.8, "rev-vdW-DF2": 4.3, "RPBE": 4.5, "ωB97M-V on a cluster": 3.3}, "spread_in_decades": 1.3}, {"celsius": 1000, "log10_per_second": {"r²SCAN+rVV10": 5.2, "CCSD(T) on a cluster": 4.6, "HSE06-D3(BJ)": 5.2, "rev-vdW-DF2": 5.7, "RPBE": 5.9, "ωB97M-V on a cluster": 4.8}, "spread_in_decades": 1.1}]}]}, "notes": ["HSE06-D3(BJ)'s values, and those on a cluster that build on them, are less sure, since the program warned of the surface before the step and the saddle (dispersion reference change)."], "states": {"about": "All of these are r²SCAN+rVV10's, unless a key names another method. An atom's number is its place in the cell, and a bonded neighbour is any atom within about 1.3 times the sum of the covalent radii, which at a saddle can be a mere contact. Energies count from the surface before the step, with any arriving gas far away. An imaginary wavenumber is from DFT's curvature along a direction that the optimiser's model gave, so its size is a lower limit. Stiff vibrations are the harmonic ones above 1300 cm⁻¹, of the atoms around the reacting bonds alone. Bader's charges are left out where their basins were doubtful, and on a slab with covalent bonds between like atoms, where their signs can mislead. Löwdin's are on another scale, and are too positive by the electrons that their orbitals miss, as their mean shows. A slab's gap and edges are those of the whole thin slab at its k-points, surface states and underside included, so they aren't the material's own. Those points omit Γ, so they can overstate even the slab's gap, and serve only to compare states. Where a molecule has no bound empty level, its LUMO is a state of its box. The dipole is the whole cell's, and is positive where its positive end is on top.", "in_order": [{"state": "the surface before the step", "is": "a minimum", "bonded_neighbours_Å": {"Si11": "Si12 2.30, Si27 2.38, Si23 2.38", "Si12": "Si11 2.30, Si28 2.33, Si24 2.33"}, "loewdin_charges_e": {"Si11": -0.08, "Si12": 0.24, "mean of all atoms": 0.04}, "gap_eV": {"r²SCAN+rVV10": 1.18, "HSE06-D3(BJ)": 1.57}, "band_edges_from_the_vacuum_eV": {"r²SCAN+rVV10": {"highest_filled": -6.08, "lowest_empty": -4.9}, "HSE06-D3(BJ)": {"highest_filled": -6.34, "lowest_empty": -4.77}}, "dipole_e_Å": -1.12}, {"state": "the arriving gas", "is": "a molecule of SiCH₆", "lengths_Å": {"Si159–H164": 1.48}, "stiff_vibrations_per_cm": [1457, 1458, 2216, 2217, 2221, 3039, 3117, 3118], "bonded_neighbours_Å": {"Si159": "H166 1.48, H165 1.48, H164 1.48, C160 1.87", "H164": "Si159 1.48"}, "loewdin_charges_e": {"Si159": 0.74, "H164": -0.1, "mean of all atoms": 0.04}, "homo_lumo_gap_eV": {"r²SCAN+rVV10": 8.06, "HSE06-D3(BJ)": 8.33}}, {"state": "the path's start", "is": "a minimum", "energy_eV": -0.77, "lengths_Å": {"Si159–Si11": 3.54, "H164–Si12": 1.72, "Si159–H164": 1.59}, "stiff_vibrations_per_cm": [1437, 1443, 1745, 2269, 2291, 3029, 3108, 3131], "bonded_neighbours_Å": {"Si11": "Si12 2.39, Si27 2.39, Si23 2.39", "Si12": "H164 1.72, Si28 2.36, Si24 2.36, Si11 2.39", "Si159": "H166 1.47, H165 1.47, H164 1.59, C160 1.85", "H164": "Si159 1.59, Si12 1.72"}, "loewdin_charges_e": {"Si11": -0.17, "Si12": 0.25, "Si159": 0.87, "H164": -0.09, "mean of all atoms": 0.04}, "gap_eV": {"r²SCAN+rVV10": 1.44, "HSE06-D3(BJ)": 1.85}, "dipole_e_Å": -0.58}, {"state": "the saddle", "is": "a saddle", "energy_eV": -0.48, "lengths_Å": {"Si159–Si11": 2.86, "H164–Si12": 1.56, "Si159–H164": 1.83}, "angles_deg": {"H164–Si159–Si11": 78, "Si159–H164–Si12": 116}, "imaginary_wavenumber_per_cm": 200, "stiff_vibrations_per_cm": [1438, 1446, 1878, 2224, 2262, 3010, 3093, 3122], "bonded_neighbours_Å": {"Si11": "Si27 2.38, Si23 2.38, Si12 2.38, Si159 2.86", "Si12": "H164 1.56, Si28 2.35, Si24 2.35, Si11 2.38, Si159 2.87", "Si159": "H165 1.48, H166 1.48, H164 1.83, C160 1.87, Si11 2.86, Si12 2.87", "H164": "Si12 1.56, Si159 1.83"}, "loewdin_charges_e": {"Si11": -0.16, "Si12": 0.21, "Si159": 0.83, "H164": -0.06, "mean of all atoms": 0.04}, "gap_eV": {"r²SCAN+rVV10": 1.46, "HSE06-D3(BJ)": 1.86}, "dipole_e_Å": -0.72}, {"state": "the path's end", "is": "a minimum", "energy_eV": -2.51, "lengths_Å": {"Si159–Si11": 2.37, "H164–Si12": 1.49, "Si159–H164": 3.97}, "stiff_vibrations_per_cm": [1447, 1452, 2182, 2228, 2235, 3026, 3109, 3111], "bonded_neighbours_Å": {"Si11": "Si27 2.36, Si23 2.37, Si159 2.37, Si12 2.42", "Si12": "H164 1.49, Si24 2.36, Si28 2.36, Si11 2.42", "Si159": "H165 1.48, H166 1.48, C160 1.87, Si11 2.37", "H164": "Si12 1.49"}, "loewdin_charges_e": {"Si11": -0.01, "Si12": 0.17, "Si159": 0.62, "H164": -0.03, "mean of all atoms": 0.04}, "gap_eV": {"r²SCAN+rVV10": 1.84, "HSE06-D3(BJ)": 2.31}, "dipole_e_Å": -0.88}]}, "structures": {"about": "Positions in Å of the reacting groups and the atoms that hold them, with the vacuum along +z. The slab is periodic in its plane, so two bonded atoms may be printed a cell apart. The minima and saddles are r²SCAN+rVV10's.", "the path's start": "Si11 8.19 7.69 15.28; Si12 10.52 7.69 14.76; Si23 7.80 5.86 13.80; Si24 11.42 5.76 13.75; Si27 7.80 9.52 13.80; Si28 11.42 9.62 13.75; Si159 10.76 7.69 17.72; C160 12.28 7.69 18.78; H161 11.97 7.69 19.83; H162 12.89 6.81 18.60; H163 12.88 8.58 18.60; H164 11.38 7.69 16.25; H165 9.96 6.46 17.78; H166 9.95 8.92 17.77", "the saddle": "Si11 8.28 7.69 15.20; Si12 10.63 7.69 14.79; Si23 7.80 5.83 13.80; Si24 11.42 5.74 13.73; Si27 7.80 9.54 13.80; Si28 11.42 9.63 13.73; Si159 9.90 7.69 17.57; C160 11.48 7.69 18.56; H161 11.20 7.69 19.62; H162 12.08 6.81 18.37; H163 12.08 8.58 18.37; H164 11.17 7.69 16.25; H165 9.20 6.41 17.80; H166 9.18 8.96 17.82", "the path's end": "Si11 8.38 7.69 15.07; Si12 10.80 7.69 15.01; Si23 7.79 5.79 13.79; Si24 11.42 5.79 13.76; Si27 7.79 9.58 13.79; Si28 11.42 9.59 13.76; Si159 7.52 7.70 17.28; C160 8.93 7.74 18.51; H161 8.54 7.75 19.52; H162 9.57 6.86 18.39; H163 9.54 8.63 18.37; H164 11.39 7.69 16.38; H165 6.68 6.49 17.44; H166 6.65 8.89 17.41"}, "run_times": ["relaxations with the learned potential PET-MAD and D3(BJ) (158 atoms): 107 s on 8 vCPUs (AMD EPYC).", "search for the step's paths with the learned potential PET-MAD and D3(BJ) (166 atoms): 4,324 s on 16 vCPUs (AMD EPYC).", "r²SCAN+rVV10 relaxation in our DFT code, with the learned potential PET-MAD choosing the steps, 3 runs (158 to 166 atoms): 74 to 198 s each on 16 vCPUs (AMD EPYC, Intel Xeon).", "r²SCAN+rVV10 single point in our DFT code, with a search for lower electronic states, 6 runs (158 to 166 atoms): 140 to 232 s each on 16 vCPUs (AMD EPYC).", "r²SCAN+rVV10 relaxation of a molecule in our DFT code, with the learned potential PET-MAD choosing the steps (8 atoms): 19 s on 8 vCPUs (AMD EPYC).", "r²SCAN+rVV10 single point of a molecule in our DFT code, with a search for lower electronic states (8 atoms): 18 s on 8 vCPUs (AMD EPYC).", "r²SCAN+rVV10 search for saddles and their ends in our DFT code, with the learned potential PET-MAD choosing the steps (166 atoms): 1,140 s on 16 vCPUs (AMD EPYC).", "rev-vdW-DF2 single point of a molecule in our DFT code, with a search for lower electronic states (8 atoms): 14 s on 8 vCPUs (AMD EPYC).", "RPBE single point of a molecule in our DFT code, with a search for lower electronic states (8 atoms): 9 s on 8 vCPUs (AMD EPYC).", "HSE06-D3(BJ) single point of a molecule in our DFT code, with a search for lower electronic states (8 atoms): 14 s on 8 vCPUs (AMD EPYC).", "rev-vdW-DF2 single point in our DFT code, with a search for lower electronic states (158 atoms): 73 s on 16 vCPUs (AMD EPYC).", "RPBE single point in our DFT code, with a search for lower electronic states (158 atoms): 59 s on 16 vCPUs (AMD EPYC).", "HSE06-D3(BJ) single point in our DFT code, with a search for lower electronic states (158 atoms): 27 s on one H200.", "rev-vdW-DF2 single points on 3 structures in our DFT code, with a search for lower electronic states (166 atoms): 383 s on 16 vCPUs (AMD EPYC).", "RPBE single points on 3 structures in our DFT code, with a search for lower electronic states (166 atoms): 262 s on 16 vCPUs (AMD EPYC).", "HSE06-D3(BJ) single points on 3 structures in our DFT code, with a search for lower electronic states (166 atoms): 66 s on one H200.", "r²SCAN+rVV10 force constants by finite differences in our DFT code, 4 runs (158 to 166 atoms): 429 to 1,602 s each on 16 vCPUs (AMD EPYC).", "r²SCAN+rVV10 force constants by finite differences in our DFT code (8 atoms): 98 s on 8 vCPUs (AMD EPYC).", "single points of a molecule or a capped cluster in HSE06-D3(BJ), ωB97M-V, r²SCAN+rVV10, in a triple-zeta basis, in our DFT code, 5 runs (8 to 29 atoms): 5 to 81 s each on 8 vCPUs (AMD EPYC).", "CCSD(T) of a molecule or a capped cluster in a triple-zeta basis, with MP2 in a quadruple-zeta one, in our DFT code, 4 runs (21 to 29 atoms): 105 to 275 s each on 32 vCPUs (AMD EPYC).", "CCSD(T) of a molecule or a capped cluster in a triple-zeta basis, with MP2 in a quadruple-zeta one, in our DFT code (8 atoms): 9 s on 8 vCPUs (AMD EPYC)."]}